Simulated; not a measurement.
{"formula": "MnFeRuGe", "space_group": "F-43m", "property": "optical response and colour of a metal", "method": {"name": "r²SCAN", "program": "dft", "known_error": "In our tests on 21 metals, its reflectance near 633 nm missed the measured one by 4 percentage points in the median, but by 19 to 28 in copper, TiN and AuAl₂, and in an earlier test by 38 in VN."}, "notes": ["The spectrum is that of independent particles, without local fields or spin–orbit coupling. The free electrons' damping isn't calculated, but taken as 0.1 eV. The transitions between bands are smeared by 0.1 eV, and their lifetimes, which would smooth peaks and dips, are left out.", "A reflectance is a flat surface's at normal incidence, and the colour is that of its mirror reflection in daylight. They and ε are means over polarisations. The film is free-standing and has that mean ε, and the sunlight is AM1.5G. The sphere is far smaller than the wavelength, and a value for a range is a mean over photon energy. The dip is the lowest clear local minimum from 390 to 750 nm, and its place is only rough.", "These are the figures of the magnetic order that is given, and can change much with that order. The plasma energy and colour can be far off if the moments are false. Its magnetic order, with its orbitals, has less symmetry than the structure, and so adds to any difference between polarisations. Domains, or warmth, would average that part out.", "The lowest plasmon is taken as the first energy at which ε₁ rises through zero with an ε₂ under 2, or under 5 if that zero is sharp. The strongest peak of energy loss can lie far higher. Over 8 eV ε₁ often grazes zero, so the plasmon can be many eV wide, and another zero could have counted. Its energy hasn't been tested against measurement.", "The remaining notes are on the crystal's structure and ground state.", "r²SCAN puts the magnetic metals Cr, Fe and Co too low in energy beside many of their compounds, so one that has been made can seem unstable, most of all where that element is among its competing phases.", "r²SCAN can give a metal moments that are too large, or that the real one lacks, and can choose the wrong order."], "caution": "The crystal's structure or ground state is in some doubt; see the notes after the results.", "structure": {"cell": {"a": 5.892}, "sites": [["Mn", "4a", 0, 0, 0], ["Fe", "4c", 0.25, 0.25, 0.25], ["Ru", "4d", 0.75, 0.75, 0.75], ["Ge", "4b", 0.5, 0.5, 0.5]], "relaxed_in": "r²SCAN", "starting_structure": "a calculated one from the Open Quantum Materials Database"}, "values": {"unscreened_plasma_energy_of_free_electrons_eV": 3.25, "polarisation_of_plasmon_and_onset": "in the direction in which the crystal conducts best", "lowest_plasmon_eV": 20.86, "interband_onset_eV": null, "reflectance_percent": {"450 nm": 53, "550 nm": 49, "633 nm": 50, "650 nm": 51}, "permittivity_at_633_nm": {"ε1": 5.9, "ε2": 20}, "dip_in_reflectance": {"wavelength_nm": 550, "reflectance_percent": 49}, "interband_ε2": {"0.5 eV": 68, "0.75 eV": 46, "1 eV": 31, "1.25 eV": 21, "1.5 eV": 23, "2 eV": 20, "3 eV": 21, "5 eV": 9.0}, "colour_CIELAB": {"L*": 76, "a*": 1, "b*": -3, "C*": 3}, "sunlight_absorbed_by_an_opaque_piece_percent": 45, "daylight_through_a_10_nm_film_percent": 22, "width_of_hyperbolic_range_eV": null, "absorption_of_a_small_sphere_in_water_um2_per_um3": {"400 to 700 nm": 10, "700 to 1350 nm": 5.1}, "mean_interband_ε2_from_800_to_2500_nm": 35}, "ground_state": {"method": "r²SCAN", "program": "dft", "energy_above_hull_meV_per_atom": 92, "magnetic_order": "antiferromagnetic"}, "notes_on_the_results": {"notes": ["The free electrons' plasma energy is 3.25 eV (3.8 at 35° from a, 3.8 at 45° from b and 1.6 at 55° from b). The plasmon is given for light polarised in the direction in which the crystal conducts best. That polarisation's ε₁ first rises through zero at 1.31 eV, but with an ε₂ of 18 that is too damped to count as a plasmon. The lowest zero that is sharp, or has little loss, is the plasmon at 20.86 eV.", "Up to 8 eV, the mean ε₂ of the transitions between bands has a local peak of 8.1 at 7.1 eV. For light polarised in the direction in which the crystal conducts best, the ε₂ of the transitions between bands is already over 1 at 0.3 eV, the lowest energy that is looked at, so no onset is given. A clear window, in which it stays under 1 just above the plasmon, is looked for only where the plasmon lies under 5 eV.", "At 633 nm, depending on the polarisation, the reflectance runs from 48 to 54%, a contrast of 5 points by the unrounded values.", "The absorption of a small sphere of it in water has no strong, clear peak between 0.5 and 5 eV, but rises to 56 μm² per μm³ by 5 eV. The sphere's plasmon needs ε₁ near −3.5 and a small ε₂.", "From 0.3 eV, the lowest energy that is looked at, to 1.31 eV, ε₁ is negative for one polarisation and positive for another, and that is the widest of several such stretches. But to count as hyperbolic it has to be larger in size than ε₂ in both, and no such range is 0.05 eV wide. Within that stretch it comes nearest at 0.30 eV, where ε is −77 + 133i at 38° from a and 54 + 70i at 55° from b.", "The order of its spins splits polarisations that the structure makes alike, so its contrast between polarisations and any hyperbolic range may owe something to that order, and aren't given as values.", "The remaining notes are on the crystal's structure and ground state.", "In its magnetic order, a distortion strains the crystal by up to 1.3% and shifts atoms by up to 0.04 Å, which is averaged out in the structure that is given."]}, "run_times": {"this_property": ["r²SCAN single point with independent-particle optics (8 atoms, 864 k-points, 125 bands, k·p interpolation between the k-points, spin-polarised): 3.4 min on 4 vCPUs (AMD EPYC)."]}}